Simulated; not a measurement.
{"formula": "C11H13Cl2N3O8", "space_group": "P2_1", "property": "electric field gradients and quadrupole couplings", "method": {"name": "r²SCAN+rVV10", "program": "dft", "known_error": "In our tests on 74 crystals, 83 quadrupole couplings of various elements lay typically 10% from the measured ones, and within 25% four times in five, though small ones can be far off."}, "notes": ["The gradients are for atoms at rest. Vzz is the tensor's principal value of largest size. A coupling is the size of eQVzz/h, for the isotope's tabulated quadrupole moment Q (Stone, IAEA, INDC(NDS)-0833, 2021). A site's number counts its element's sites in the structure's order.", "Our tests had no ²H, and no ¹⁴N in a molecule. Where water or a CH₃, NH₃ or NH₄ group turns, a measured coupling is an average, and can be far smaller.", "The remaining notes are on the crystal's structure and ground state.", "In a crystal of molecules, the gap in r²SCAN+rVV10 was typically 35 to 45% narrower than by G₀W₀ in our tests."], "caution": "Some of these results are doubtful; see the notes after them.", "values": {"sites": {"C1": {"Vzz_1e21_V_per_m2": 4.08, "asymmetry": 0.06}, "C2": {"Vzz_1e21_V_per_m2": -3.62, "asymmetry": 0.74}, "C3": {"Vzz_1e21_V_per_m2": 2.92, "asymmetry": 0.27}, "C4": {"Vzz_1e21_V_per_m2": -2.66, "asymmetry": 0.62}, "C5": {"Vzz_1e21_V_per_m2": 4.28, "asymmetry": 0.17}, "C6": {"Vzz_1e21_V_per_m2": 1.9, "asymmetry": 0.79}, "C7": {"Vzz_1e21_V_per_m2": 2.87, "asymmetry": 0.2}, "C8": {"Vzz_1e21_V_per_m2": -3.62, "asymmetry": 0.78}, "C9": {"Vzz_1e21_V_per_m2": 2.45, "asymmetry": 0.31}, "C10": {"Vzz_1e21_V_per_m2": -3.67, "asymmetry": 0.49}, "C11": {"Vzz_1e21_V_per_m2": 2.81, "asymmetry": 0.51}, "H1": {"Vzz_1e21_V_per_m2": 2.83, "asymmetry": 0.03, "isotope": "2H", "quadrupole_coupling_size_MHz": 0.196, "highest_NQR_line_MHz": 0.149}, "H2": {"Vzz_1e21_V_per_m2": 2.74, "asymmetry": 0.09, "isotope": "2H", "quadrupole_coupling_size_MHz": 0.189, "highest_NQR_line_MHz": 0.146}, "H3": {"Vzz_1e21_V_per_m2": 2.78, "asymmetry": 0.06, "isotope": "2H", "quadrupole_coupling_size_MHz": 0.192, "highest_NQR_line_MHz": 0.147}, "H4": {"Vzz_1e21_V_per_m2": 2.89, "asymmetry": 0.19, "isotope": "2H", "quadrupole_coupling_size_MHz": 0.2, "highest_NQR_line_MHz": 0.159}, "H5": {"Vzz_1e21_V_per_m2": 3.13, "asymmetry": 0.12, "isotope": "2H", "quadrupole_coupling_size_MHz": 0.216, "highest_NQR_line_MHz": 0.169}, "H6": {"Vzz_1e21_V_per_m2": 2.59, "asymmetry": 0.06, "isotope": "2H", "quadrupole_coupling_size_MHz": 0.179, "highest_NQR_line_MHz": 0.137}, "H7": {"Vzz_1e21_V_per_m2": 2.72, "asymmetry": 0.07, "isotope": "2H", "quadrupole_coupling_size_MHz": 0.188, "highest_NQR_line_MHz": 0.145}, "H8": {"Vzz_1e21_V_per_m2": 2.81, "asymmetry": 0.1, "isotope": "2H", "quadrupole_coupling_size_MHz": 0.194, "highest_NQR_line_MHz": 0.15}, "H9": {"Vzz_1e21_V_per_m2": 2.67, "asymmetry": 0.07, "isotope": "2H", "quadrupole_coupling_size_MHz": 0.184, "highest_NQR_line_MHz": 0.141}, "H10": {"Vzz_1e21_V_per_m2": 2.87, "asymmetry": 0.06, "isotope": "2H", "quadrupole_coupling_size_MHz": 0.198, "highest_NQR_line_MHz": 0.151}, "H11": {"Vzz_1e21_V_per_m2": 2.75, "asymmetry": 0.08, "isotope": "2H", "quadrupole_coupling_size_MHz": 0.19, "highest_NQR_line_MHz": 0.146}, "H12": {"Vzz_1e21_V_per_m2": 3.05, "asymmetry": 0.24, "isotope": "2H", "quadrupole_coupling_size_MHz": 0.211, "highest_NQR_line_MHz": 0.171}, "H13": {"Vzz_1e21_V_per_m2": 2.7, "asymmetry": 0.1, "isotope": "2H", "quadrupole_coupling_size_MHz": 0.187, "highest_NQR_line_MHz": 0.144}, "O1": {"Vzz_1e21_V_per_m2": 19.4, "asymmetry": 0.03, "isotope": "17O", "quadrupole_coupling_size_MHz": 12.0, "highest_NQR_line_MHz": 3.61}, "O2": {"Vzz_1e21_V_per_m2": 19.8, "asymmetry": 0.07, "isotope": "17O", "quadrupole_coupling_size_MHz": 12.3, "highest_NQR_line_MHz": 3.68}, "O3": {"Vzz_1e21_V_per_m2": 19.6, "asymmetry": 0.05, "isotope": "17O", "quadrupole_coupling_size_MHz": 12.2, "highest_NQR_line_MHz": 3.65}, "O4": {"Vzz_1e21_V_per_m2": 19.6, "asymmetry": 0.07, "isotope": "17O", "quadrupole_coupling_size_MHz": 12.2, "highest_NQR_line_MHz": 3.64}, "O5": {"Vzz_1e21_V_per_m2": 19.4, "asymmetry": 0.03, "isotope": "17O", "quadrupole_coupling_size_MHz": 12.0, "highest_NQR_line_MHz": 3.6}, "O6": {"Vzz_1e21_V_per_m2": 19.4, "asymmetry": 0.0, "isotope": "17O", "quadrupole_coupling_size_MHz": 12.0, "highest_NQR_line_MHz": 3.6}, "O7": {"Vzz_1e21_V_per_m2": 19.5, "asymmetry": 0.02, "isotope": "17O", "quadrupole_coupling_size_MHz": 12.1, "highest_NQR_line_MHz": 3.62}, "O8": {"Vzz_1e21_V_per_m2": 19.7, "asymmetry": 0.02, "isotope": "17O", "quadrupole_coupling_size_MHz": 12.2, "highest_NQR_line_MHz": 3.67}, "N1": {"Vzz_1e21_V_per_m2": -4.22, "asymmetry": 0.64, "isotope": "14N", "quadrupole_coupling_size_MHz": 2.08, "highest_NQR_line_MHz": 1.9}, "N2": {"Vzz_1e21_V_per_m2": 1.79, "asymmetry": 0.96, "isotope": "14N", "quadrupole_coupling_size_MHz": 0.883, "highest_NQR_line_MHz": 0.875}, "N3": {"Vzz_1e21_V_per_m2": -8.66, "asymmetry": 0.43, "isotope": "14N", "quadrupole_coupling_size_MHz": 4.28, "highest_NQR_line_MHz": 3.67}, "Cl1": {"Vzz_1e21_V_per_m2": -0.4, "asymmetry": 0.75, "Vzz_axis": "at 21° to its shortest bond (to O)", "isotope": "35Cl", "quadrupole_coupling_size_MHz": 0.784, "highest_NQR_line_MHz": 0.427}, "Cl2": {"Vzz_1e21_V_per_m2": 0.69, "asymmetry": 0.98, "isotope": "35Cl", "quadrupole_coupling_size_MHz": 1.36, "highest_NQR_line_MHz": 0.779}}}, "structure": {"cell": {"a": 5.939, "b": 13.699, "c": 9.391, "beta": 105.31}, "sites": [["C", "2a", 0.0138, 0, 0.2945], ["C", "2a", 0.038, 0.2629, 0.9569], ["C", "2a", 0.0179, 0.7803, 0.7628], ["C", "2a", 0.1407, 0.4517, 0.5046], ["C", "2a", 0.1529, 0.3352, 0.1972], ["C", "2a", 0.1557, 0.4532, 0.6568], ["C", "2a", 0.1795, 0.3258, 0.0545], ["C", "2a", 0.1601, 0.7199, 0.8658], ["C", "2a", 0.2001, 0.0478, 0.394], ["C", "2a", 0.2059, 0.0473, 0.54], ["C", "2a", 0.3108, 0.4054, 0.3005], ["H", "2a", 0.0046, 1.0002, 0.1776], ["H", "2a", 0.0541, 0.2497, 0.8467], ["H", "2a", 0.0392, 0.7824, 0.6519], ["H", "2a", 0.0485, 0.0054, 0.6978], ["H", "2a", 0.2323, 0.6662, 0.0756], ["H", "2a", 0.2786, 0.4788, 0.2538], ["H", "2a", 0.3134, 0.3661, 0.0205], ["H", "2a", 0.302, 0.4168, 0.7312], ["H", "2a", 0.2989, 0.6762, 0.8435], ["H", "2a", 0.3343, 0.0853, 0.3574], ["H", "2a", 0.3378, 0.0836, 0.6249], ["H", "2a", 0.4261, 0.3688, 0.5266], ["H", "2a", 0.4908, 0.3881, 0.3016], ["O", "2a", 0.009, 0.7362, 0.4039], ["O", "2a", 0.1109, 0.0396, 0.8926], ["O", "2a", 0.289, 0.641, 0.3279], ["O", "2a", 0.3309, 0.8121, 0.3447], ["O", "2a", 0.3667, 0.0935, 0.1159], ["O", "2a", 0.3768, 0.9284, 0.0414], ["O", "2a", 0.3888, 0.7178, 0.5635], ["O", "2a", 0.4834, 0.5538, 0.0868], ["N", "2a", 0.0397, -0.0009, 0.5877], ["N", "2a", 0.1288, 0.7129, 1.0017], ["N", "2a", 0.2966, 0.4039, 0.4511], ["Cl", "2a", 0.2543, 0.7264, 0.4112], ["Cl", "2a", 0.3444, 0.0285, 0.9921]], "relaxed_in": "r²SCAN+rVV10", "starting_structure": "a measured one from the Crystallography Open Database"}, "ground_state": {"method": "r²SCAN+rVV10", "program": "dft", "energy_above_hull_meV_per_atom": 630, "magnetic_order": "none"}, "notes_on_the_results": {"notes": ["By Löwdin's projections, Cl1's p orbital along the axis of Vzz holds 1.01 electrons, and the two across it 1.01 each on average; Cl2's p orbital along the axis of Vzz holds 1.01 electrons, and the two across it 1.01 each on average. These counts move charge from anions to cations, so they compare only between sites with like neighbours, and to about 0.03 electron. In our tests an imbalance of under 0.2 electron followed the gradient poorly.", "Where the asymmetry is near 1, Vzz's sign and axis say little.", "The remaining notes are on the crystal's structure and ground state.", "Its volume ends 7% smaller than in the measured structure from which it began. The calculation leaves out thermal and zero-point expansion."]}, "run_times": {"this_property": ["r²SCAN+rVV10 single point with electric field gradients (74 atoms, 56 k-points): 41 s on 16 vCPUs (Intel Xeon).", "r²SCAN+rVV10 single point (74 atoms, 56 k-points): 46 s on 16 vCPUs (AMD EPYC).", "Together these used 23 vCPU-minutes."]}}